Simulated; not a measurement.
{"formula": "RbEuBeF6", "space_group": "P2_1/m", "property": "orbital make-up of the electronic states", "method": {"name": "r²SCAN, with Löwdin's projections of the states", "program": "our DFT code", "known_error": "In our tests on 61 crystals, our DFT code and VASP agreed within 0.05 eV on a centre and 1 point on a share nine times in ten, but another choice of orbitals often changes a share by 10 to 60% of itself, and typically moves a centre by 0.1 eV, or by 0.3 for an early metal's d and 0.7 for a metal's p."}, "notes": ["Our DFT code projects the states on free atoms' orbitals, made orthogonal by Löwdin's method, and our own script averages over energy, so counts and shares are approximate.", "A shell's centre is the mean energy of the middle 80% of its filled states, over all its element's atoms, and its marks are the means around their 10% and 90% points. Its count includes its share of the bonds, so a formally empty shell has one too.", "What a shell has below the lowest energy that is counted, as in the 2s bands of N, O and F, is left out, so its count can be short.", "Energies are from the valence-band top, and states are counted down to −12 eV, or −17 for Rb 4p. A shell may have gaps between its marks, so its centre is a mean and needn't be a level. Weight in a distant band can pull a mark far out, and the centre too.", "The shares of the highest filled and the lowest empty state are means over any states that are degenerate with them. Those within 0.3 eV can differ, since a flatter band nearby can outweigh that state.", "The rest of the states lies in shells that aren't named, such as most elements' outer s, or in no orbital, as between the atoms. Most metals' empty p shells aren't projected on, so their neighbours' counts and shares take in part of that weight.", "The d shell of Eu is wide enough to take in part of the neighbours' states, so its weight in the filled states can be too high.", "These states are calculated without spin–orbit coupling, which would split Eu 4f and Rb 4p.", "The remaining notes are on the crystal's structure and ground state.", "r²SCAN puts Eu's filled 4f levels too high, which narrows the gap of a compound of divalent Eu or closes it, and its volume can be 5% too small. It also binds trivalent Eu too weakly, by about 0.6 eV for each Eu atom beyond its usual error, in our test against measurement.", "Beside the open 4f shell of trivalent Ce, Eu or Yb, the gap in r²SCAN usually opens at the 4f levels, and was 4 to 8 times too narrow in our tests on five oxides.", "r²SCAN can choose the wrong magnetic order, or give one to a crystal that really has none."], "caution": "The crystal's structure or ground state is in some doubt; see the notes after the results.", "structure": {"cell": {"a": 6.481, "b": 5.94, "c": 7.253, "beta": 113.29}, "sites": [["Rb", "2e", 0.0807, 0.25, 0.218], ["Eu", "2e", 0.3898, 0.25, 0.8191], ["Be", "2e", 0.7683, 0.25, 0.5349], ["F", "2e", 0.5644, 0.25, 0.5926], ["F", "2e", 0.9883, 0.25, 0.7286], ["F", "4f", 0.2351, 0.5395, 0.593], ["F", "4f", 0.3185, 0.5021, 0.0306]], "relaxed_in": "r²SCAN", "starting_structure": "a guess, made by putting other elements into another crystal's structure, and relaxing or resizing it with learned potentials"}, "values": {"filled_shells": {"Rb 4p": {"electrons_per_atom": 5.9, "centre_eV": -7.59, "lower_mark_eV": -7.7, "upper_mark_eV": -7.3}, "Eu 5d": {"electrons_per_atom": 1.0, "centre_eV": -3.24, "lower_mark_eV": -4.7, "upper_mark_eV": -2.2}, "Eu 4f": {"electrons_per_atom": 6.1, "centre_eV": -0.48, "lower_mark_eV": -1.6, "upper_mark_eV": 0.0}, "F 2p": {"electrons_per_atom": 5.6, "centre_eV": -2.49, "lower_mark_eV": -4.2, "upper_mark_eV": -1.5}}, "shares_within_0.3_eV_of_the_valence_band_top_percent": {"Eu 4f": 92, "F 2p": 6, "the rest": 1}, "shares_within_0.3_eV_of_the_conduction_band_bottom_percent": {"Eu 4f": 93, "F 2p": 5, "the rest": 1}, "shares_of_the_highest_filled_state_percent": {"Eu 4f": 91, "F 2p": 8, "the rest": 1}, "shares_of_the_lowest_empty_state_percent": {"Eu 4f": 94, "F 2p": 5, "the rest": 1}}, "ground_state": {"method": "r²SCAN", "program": "our DFT code", "energy_above_hull_meV_per_atom": 0, "magnetic_order": "antiferromagnetic", "kind_of_order_is_decided_in_this_method": false}, "notes_on_the_results": {"notes": ["The highest energy at which Rb 4p holds most of the states is −7.47 eV, and the next band begins 2.55 eV above that.", "The remaining notes are on the crystal's structure and ground state.", "Its Eu has a moment of about 6 μB, which marks it as trivalent, or nearly so. The real trivalent ion has no moment in its ground state, since its orbital moment, which is left out here, cancels its spin. r²SCAN also puts its one empty majority-spin 4f level at or just above the Fermi level, which closes any real gap or makes it far too narrow.", "The magnetic order is undecided, since the lowest states are too close to rank with confidence.", "The gap depends on the order: in r²SCAN and on the same k-points, another state, with a net moment of 6.0 μB per formula unit, has a gap that is 0.06 eV narrower."]}, "run_times": {"this_property": ["Our DFT code, r²SCAN single point with density of states (18 atoms, 100 k-points, 900-point k-mesh for the density of states, spin-polarised): 6.5 min on 16 vCPUs (Intel Xeon)."]}}